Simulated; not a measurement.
{"material": "amorphous SiO₂/largely crystalline HfO₂ with an oxide layer of 50% Ce and 50% Ti", "family": "dipole layers between amorphous silica and largely crystalline hafnia", "design": {"dopant": "Ti", "codopant": "Ce", "share": 50}, "added_cations_1e14_per_cm2": {"Ce": 3.63, "Ti": 3.63}, "method": "Learned potentials made this structure. NEP89 quenched the two films, and PET-MAD relaxed them, and then, with every mass set to 25 u, melted the middle of the stack at 5000 K, held it at 3200 K for 4.5 ps, cooled it to 1400 K in 9 ps and then to 100 K, and relaxed it. r²SCAN at 500 eV (PAW, Γ point, dipole correction) then relaxed it for up to 12 steps, towards 0.12 eV/Å. Atoms tagged 0 stayed where the potentials put them, and those tagged 2 moved as one body. The undoped stacks' and crystalline oxides' values were calculated beforehand in the DFT code, with the same PAW files. A threshold shift is the vacuum step of a blank, which is the same stack with a layer of HfO₂, less this stack's.", "check_against_measurements": "This method missed its check: for six elements, differences between mean shifts were 0.32 V off, where 0.25 was allowed and predicting no change gives 0.44. That supports a large change's direction, and not its size. The other quantities are unchecked. No measured shift was compared for Ce. Measured with Ti alone, in other stacks: about +0.25 V for 1 nm of its oxide (Maeng et al., Applied Physics Letters 96, 082905, 2010).", "limits": "There is no silicon channel, gate metal or fixed charge, and the layer was put at the interface by hand. The potentials have no explicit long-range electrostatics. PET-MAD's energies favour large dipoles more than r²SCAN's do, so it probably exaggerates differences between layers. The slab's free faces can set its gap. The melt's height is fixed by an assumed volume for each oxide, which the added thickness mostly repeats.", "note": "This is one small glass. Its step scatters from glass to glass by 0.6 to 1.2 V, depending on the layer, so only the mean of many is a prediction. A state's shares are as the DFT code divides it among the atoms, and another division would give other shares.", "zero_of_the_shifts": "The blank only adds HfO₂ to HfO₂, which should shift nothing, yet its vacuum step lies 0.26 ± 0.05 V from that of the stack with no layer, for an unknown cause. So the zero of these shifts is unsure by about that much, and those from the blank were mostly more negative than the measured ones.", "threshold_shift_of_all_cells_V": {"mean": -0.348, "standard_error": 0.055, "cells": 124, "mean_from_the_stack_with_no_layer": -0.085}, "r2SCAN": {"vacuum_step_hafnia_less_silica_eV": -1.76, "slab_gap_eV": 1.594, "highest_filled_state_shares": {"O": 0.94, "Si": 0.0, "Hf": 0.05, "Ce": 0.01, "Ti": 0.01}, "lowest_empty_state_shares": {"O": 0.04, "Si": 0.0, "Hf": 0.0, "Ce": 0.96, "Ti": 0.0}, "threshold_shift_V": -0.243, "largest_force_left_eV_per_angstrom": 0.051, "dopants": {"Ce": {"effective_coordination_number": 5.1, "oxygen_bond_angstrom": 2.232, "share_of_its_oxygens_on_Si": 0.39, "share_of_its_oxygens_on_Hf": 0.56}, "Ti": {"effective_coordination_number": 4.79, "oxygen_bond_angstrom": 1.912, "share_of_its_oxygens_on_Si": 0.32, "share_of_its_oxygens_on_Hf": 0.68}}, "Si_O_Si_bridges": 40, "oxygens_on_one_Si": 16, "O_O_bonds": 0}, "structure_from_the_learned_potentials": {"cell_angstrom": [10.5, 10.5, 30.0], "elements": "O O Si O Si Si Si O O O O Si O O O O O O O Si O Si O Si O Si Si O O Si O Si O O O O O Si O O Si O Si Si O O Si O O O O Si Si O O O Si O Si O O O O O O O O Si O Si Si O Hf O O Hf O Hf O O Hf O Hf O O O O O Hf Hf O O Hf O O O O Hf O O Hf O O O O O O O Hf Hf O O O O Hf O Hf O Hf Hf O O Hf Hf Hf O O Hf O O Hf O Hf O O O O Hf O Hf O O O O Ce O O O O Ti Ti O Ce O Ce Ce O O O O O Ti O O O O Ti O", "tags": "011100011011011010010101011011011011110001000101111110110001100010011101221111111222212112211211212112111122122121222221122211212222211122112121111111111111111111111111", "positions_angstrom": [[1.367, 3.552, 9.258], [3.021, 5.273, 10.616], [6.799, 4.982, 9.761], [3.813, 8.749, 13.991], [2.68, 0.043, 7.463], [1.785, 3.06, 7.761], [7.221, 2.867, 6.146], [6.766, 5.004, 13.134], [0.174, 8.934, 12.199], [1.906, 1.447, 7.695], [7.728, 8.369, 11.397], [4.592, 7.918, 15.162], [5.672, 4.278, 8.85], [4.621, 8.779, 16.547], [0.865, 7.742, 14.491], [3.459, 10.0, 8.809], [1.029, 0.774, 11.319], [0.466, 3.497, 6.836], [2.461, 7.602, 8.788], [0.135, 9.987, 10.969], [6.526, 1.433, 5.745], [3.272, 6.551, 11.613], [8.234, 2.994, 7.499], [7.712, 9.855, 10.76], [9.153, 5.465, 6.769], [0.553, 7.556, 12.927], [0.332, 8.39, 15.872], [6.089, 9.77, 6.979], [6.152, 7.86, 14.639], [3.921, 10.369, 13.901], [8.081, 5.749, 9.087], [10.254, 4.829, 12.806], [9.881, 6.423, 12.722], [5.876, 3.805, 6.359], [9.143, 0.072, 10.85], [1.862, 6.959, 12.235], [6.088, 6.13, 10.635], [1.991, 4.006, 10.699], [10.291, 7.312, 8.082], [7.688, 7.738, 7.557], [4.943, 3.433, 7.67], [5.186, 7.126, 20.505], [8.811, 6.591, 7.89], [9.366, 3.856, 6.616], [3.839, 0.305, 6.315], [3.865, 7.946, 10.895], [5.399, 0.698, 6.712], [2.697, 2.734, 11.414], [6.793, 2.443, 13.048], [4.03, 6.433, 15.503], [4.338, 6.181, 12.771], [6.755, 0.814, 13.147], [7.455, 3.749, 12.355], [5.242, 8.067, 8.769], [7.259, 3.79, 10.758], [0.776, 4.465, 11.636], [3.756, 8.474, 9.34], [8.5, 3.417, 5.227], [6.584, 8.789, 8.147], [3.227, 0.357, 12.545], [6.662, 0.236, 11.629], [1.533, 9.385, 7.166], [3.312, 3.668, 7.46], [7.314, 9.8, 9.196], [0.378, 10.491, 18.82], [0.505, 9.265, 9.559], [5.182, 1.82, 7.902], [10.167, 3.614, 15.465], [3.278, 0.453, 15.288], [2.098, 1.502, 12.3], [1.046, 8.33, 8.345], [0.291, 4.565, 14.308], [8.452, 9.712, 23.239], [4.954, 0.648, 24.766], [5.189, 4.359, 21.117], [8.921, 0.627, 15.699], [9.24, 4.504, 16.509], [6.464, 5.554, 20.033], [8.689, 9.411, 20.894], [4.905, 9.611, 21.179], [10.18, 3.654, 20.59], [10.199, 5.58, 22.957], [1.447, 4.461, 23.243], [3.202, 0.324, 22.954], [3.2, 5.572, 22.948], [1.384, 2.092, 20.118], [10.202, 0.33, 22.946], [7.962, 5.858, 18.325], [0.838, 1.99, 18.138], [6.702, 7.048, 24.339], [1.45, 0.646, 24.767], [6.913, 0.413, 19.888], [4.88, 2.935, 18.018], [1.447, 3.089, 24.717], [3.159, 3.895, 18.849], [0.003, 3.799, 18.633], [4.947, 3.09, 24.721], [10.079, 5.83, 18.054], [3.199, 3.046, 22.761], [1.395, 8.78, 20.875], [6.829, 2.378, 20.615], [8.449, 5.9, 24.773], [0.97, 2.935, 16.203], [1.533, 4.358, 21.238], [2.546, 7.133, 19.221], [3.183, 9.624, 18.952], [10.2, 8.303, 22.76], [6.701, 8.301, 22.756], [6.664, 8.777, 20.555], [10.201, 7.05, 24.345], [4.951, 5.899, 24.762], [6.815, 3.388, 18.903], [10.202, 3.054, 22.759], [8.172, 4.218, 21.1], [3.202, 7.045, 24.336], [3.201, 8.298, 22.752], [10.202, 1.797, 24.341], [6.703, 0.329, 22.949], [6.702, 1.795, 24.344], [3.058, 3.066, 20.62], [5.168, 0.935, 17.521], [8.452, 0.647, 24.767], [1.451, 9.712, 23.238], [3.201, 1.795, 24.345], [9.807, 7.561, 20.824], [4.768, 2.099, 19.994], [8.45, 8.342, 24.712], [3.46, 8.272, 20.613], [4.95, 8.34, 24.71], [8.453, 3.088, 24.714], [4.95, 4.457, 23.242], [6.702, 5.576, 22.951], [8.451, 4.464, 23.244], [9.584, 7.462, 16.44], [10.401, 9.91, 15.51], [7.855, 7.002, 20.759], [1.453, 8.34, 24.711], [4.952, 9.711, 23.238], [8.049, 9.966, 17.181], [8.755, 0.275, 19.053], [1.453, 5.899, 24.768], [8.922, 1.924, 20.24], [6.696, 3.05, 22.763], [7.927, 0.186, 14.034], [6.322, 7.167, 12.402], [6.639, 8.295, 18.64], [9.024, 3.843, 12.587], [9.414, 1.552, 17.547], [3.869, 2.928, 14.075], [7.377, 4.5, 17.091], [1.33, 8.937, 18.808], [5.367, 5.228, 18.244], [5.105, 4.463, 14.718], [1.539, 8.557, 16.974], [7.332, 7.871, 16.805], [3.224, 5.857, 17.627], [10.207, 7.894, 18.896], [1.556, 1.947, 13.767], [10.17, 5.722, 20.126], [5.433, 0.371, 13.935], [3.682, 3.734, 16.38], [2.646, 2.308, 15.313], [1.28, 5.719, 17.068], [6.232, 3.232, 16.355], [9.216, 2.448, 14.952], [6.794, 5.7, 15.94], [3.82, 10.398, 17.282], [2.627, 1.43, 17.372]]}, "structure_after_r2SCAN": {"cell_angstrom": [10.5, 10.5, 30.0], "elements": "O O Si O Si Si Si O O O O Si O O O O O O O Si O Si O Si O Si Si O O Si O Si O O O O O Si O O Si O Si Si O O Si O O O O Si Si O O O Si O Si O O O O O O O O Si O Si Si O Hf O O Hf O Hf O O Hf O Hf O O O O O Hf Hf O O Hf O O O O Hf O O Hf O O O O O O O Hf Hf O O O O Hf O Hf O Hf Hf O O Hf Hf Hf O O Hf O O Hf O Hf O O O O Hf O Hf O O O O Ce O O O O Ti Ti O Ce O Ce Ce O O O O O Ti O O O O Ti O", "tags": "011100011011011010010101011011011011110001000101111110110001100010011101221111111222212112211211212112111122122121222221122211212222211122112121111111111111111111111111", "positions_angstrom": [[1.367, 3.552, 9.258], [3.003, 5.313, 10.613], [6.787, 5.001, 9.759], [3.749, 8.799, 13.98], [2.68, 0.043, 7.463], [1.785, 3.06, 7.761], [7.221, 2.867, 6.146], [6.746, 5.064, 13.138], [0.178, 9.003, 12.184], [1.906, 1.447, 7.695], [7.684, 8.46, 11.445], [4.56, 8.006, 15.151], [5.672, 4.278, 8.85], [4.588, 8.88, 16.525], [0.828, 7.836, 14.472], [3.459, 10.0, 8.809], [1.006, 0.84, 11.271], [0.466, 3.497, 6.836], [2.461, 7.602, 8.788], [0.13, 10.035, 10.94], [6.526, 1.433, 5.745], [3.254, 6.579, 11.62], [8.234, 2.994, 7.499], [7.702, 9.921, 10.754], [9.153, 5.465, 6.769], [0.538, 7.622, 12.908], [0.306, 8.522, 15.836], [6.089, 9.77, 6.979], [6.113, 7.952, 14.617], [3.877, 10.415, 13.862], [8.081, 5.749, 9.087], [10.236, 4.9, 12.772], [9.862, 6.494, 12.683], [5.876, 3.805, 6.359], [9.141, 0.116, 10.813], [1.849, 6.996, 12.244], [6.089, 6.168, 10.622], [1.974, 4.044, 10.689], [10.291, 7.312, 8.082], [7.688, 7.738, 7.557], [4.943, 3.433, 7.67], [5.145, 7.254, 20.458], [8.811, 6.591, 7.89], [9.366, 3.856, 6.616], [3.839, 0.305, 6.315], [3.856, 7.968, 10.9], [5.399, 0.698, 6.712], [2.689, 2.787, 11.414], [6.749, 2.512, 13.074], [4.021, 6.521, 15.511], [4.312, 6.204, 12.783], [6.724, 0.881, 13.118], [7.429, 3.801, 12.37], [5.242, 8.067, 8.769], [7.225, 3.822, 10.778], [0.743, 4.512, 11.6], [3.756, 8.474, 9.34], [8.5, 3.417, 5.227], [6.584, 8.789, 8.147], [3.172, 0.393, 12.514], [6.669, 0.358, 11.581], [1.533, 9.385, 7.166], [3.312, 3.668, 7.46], [7.314, 9.8, 9.196], [0.332, 10.624, 18.826], [0.505, 9.265, 9.559], [5.182, 1.82, 7.902], [10.146, 3.738, 15.443], [3.252, 0.529, 15.241], [2.061, 1.554, 12.271], [1.046, 8.33, 8.345], [0.291, 4.657, 14.272], [8.434, 9.853, 23.216], [4.936, 0.789, 24.744], [5.191, 4.502, 21.091], [8.886, 0.75, 15.675], [9.235, 4.662, 16.468], [6.457, 5.705, 20.009], [8.67, 9.551, 20.862], [4.874, 9.747, 21.155], [10.16, 3.808, 20.565], [10.182, 5.721, 22.935], [1.43, 4.602, 23.22], [3.184, 0.465, 22.932], [3.183, 5.713, 22.926], [1.361, 2.233, 20.093], [10.184, 0.47, 22.924], [7.948, 6.006, 18.283], [0.795, 2.111, 18.119], [6.684, 7.189, 24.317], [1.432, 0.787, 24.745], [6.889, 0.554, 19.877], [4.888, 3.06, 18.01], [1.43, 3.229, 24.694], [3.146, 3.987, 18.81], [-0.029, 3.934, 18.61], [4.929, 3.231, 24.698], [10.07, 5.964, 18.035], [3.182, 3.187, 22.738], [1.366, 8.922, 20.857], [6.814, 2.534, 20.605], [8.431, 6.041, 24.751], [0.944, 3.059, 16.185], [1.529, 4.501, 21.209], [2.498, 7.301, 19.189], [3.151, 9.76, 18.917], [10.183, 8.444, 22.738], [6.683, 8.442, 22.734], [6.636, 8.926, 20.53], [10.184, 7.191, 24.323], [4.934, 6.04, 24.74], [6.808, 3.53, 18.888], [10.184, 3.194, 22.737], [8.147, 4.371, 21.076], [3.184, 7.186, 24.313], [3.184, 8.438, 22.729], [10.185, 1.937, 24.318], [6.685, 0.47, 22.927], [6.684, 1.935, 24.322], [3.031, 3.189, 20.597], [5.102, 1.072, 17.474], [8.435, 0.788, 24.744], [1.433, 9.852, 23.216], [3.184, 1.936, 24.322], [9.79, 7.703, 20.799], [4.761, 2.246, 19.978], [8.433, 8.483, 24.69], [3.431, 8.414, 20.59], [4.933, 8.481, 24.688], [8.436, 3.229, 24.692], [4.933, 4.598, 23.219], [6.684, 5.717, 22.928], [8.434, 4.604, 23.222], [9.556, 7.603, 16.416], [10.36, 10.035, 15.459], [7.831, 7.15, 20.726], [1.436, 8.481, 24.689], [4.935, 9.852, 23.216], [8.028, 10.079, 17.154], [8.724, 0.423, 19.04], [1.436, 6.04, 24.746], [8.903, 2.076, 20.212], [6.678, 3.191, 22.741], [7.896, 0.272, 14.019], [6.315, 7.189, 12.405], [6.612, 8.421, 18.625], [8.999, 3.915, 12.584], [9.376, 1.687, 17.52], [3.84, 2.991, 14.06], [7.365, 4.643, 17.053], [1.3, 9.067, 18.781], [5.36, 5.352, 18.198], [5.051, 4.541, 14.715], [1.503, 8.716, 16.938], [7.312, 7.996, 16.775], [3.21, 5.965, 17.636], [10.186, 8.025, 18.869], [1.525, 2.004, 13.743], [10.152, 5.863, 20.11], [5.398, 0.38, 13.864], [3.669, 3.804, 16.359], [2.602, 2.373, 15.285], [1.263, 5.871, 17.052], [6.236, 3.356, 16.345], [9.178, 2.577, 14.945], [6.784, 5.834, 15.898], [3.762, 10.511, 17.243], [2.531, 1.49, 17.299]]}, "run_times": ["melt and quench of 2 cells with the learned potential PET-MAD, 64 runs (168 atoms): 2,435 to 5,540 s each on 4 vCPUs (AMD EPYC, Intel Xeon).", "r²SCAN relaxation, 128 runs (168 atoms): 388 to 6,854 s each on 16 vCPUs (AMD EPYC, Intel Xeon).", "HSE06 single point, 3 runs (168 atoms): 588 to 840 s each on 16 vCPUs (AMD EPYC)."]}